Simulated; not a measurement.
{"formula": "Ni2TiGa", "space_group": "Fm-3m", "property": "relaxed structure and ground state", "method": {"name": "PBEsol", "program": "dft", "in_general": "The crystal is relaxed with density functional theory in a plane-wave PAW code, using PBEsol, a GGA functional, with spin. DFT starts from a learned potential's guess (PET-MAD or PET-OMat) where that lies near the starting structure, and from the starting structure too where the guess goes far. A few collinear magnetic orders are tried wherever a moment survives, and the relaxation keeps the starting symmetry unless such an order lowers it. All this is at 0 K, for perfectly ordered crystals, without zero-point energy, spin–orbit coupling, a Hubbard U or long-range dispersion forces."}, "values": {"volume_Å3_per_atom": 12.26, "density_g_per_cm3": 7.95, "formation_energy_eV_per_atom": -0.578, "band_gap_eV": 0.0, "magnetic_order": "none"}, "structure": {"cell": {"a": 5.811}, "sites": [["Ni", "8c", 0.25, 0.25, 0.25], ["Ti", "4a", 0, 0, 0], ["Ga", "4b", 0.5, 0.5, 0.5]], "relaxed_in": "PBEsol", "starting_structure": "a measured one from the Crystallography Open Database", "before_relaxation": {"space_group": "Fm-3m", "cell": {"a": 5.88}, "sites": [["Ni", "8c", 0.25, 0.25, 0.25], ["Ti", "4a", 0, 0, 0], ["Ga", "4b", 0.5, 0.5, 0.5]]}}, "measured": ["Measured at an unlisted temperature: a = 5.880 Å (Dopovidi Akademii Nauk Ukrains'koi RSR, page 1329, 1962; COD 1522461). The relaxed volume is 3.5% smaller."], "notes_on_the_results": {"notes": ["Relaxed Ni₂TiGa: space group Fm-3m, 4 atoms in the primitive cell, 12.26 Å³ per atom, 7.95 g/cm³", "Neighbours: Ni has 4 Ti at 2.52 Å, 4 Ga at 2.52 Å and 6 Ni at 2.91 Å. Ti has 8 Ni at 2.52 Å and 6 Ga at 2.91 Å. Ga has 8 Ni at 2.52 Å and 6 Ti at 2.91 Å.", "Formation energy: −0.578 eV per atom, from ferromagnetic fcc Ni (space group Fm-3m), ω-Ti (space group P6/mmm; PBEsol puts this form 14 meV per atom lower than hcp Ti) and α-Ga (space group Cmce).", "Magnetism: no moments. No lower state came from starting with parallel or opposed spins.", "Band gap (PBEsol): none, so it is a metal. The density of states at the Fermi level, averaged over about 0.1 eV, is 0.88 per eV per atom."]}, "run_times": {"this_calculation": ["PBEsol single point, 16 runs: from 3 s (4 atoms, 6×6×6 k-mesh, spin-polarised) to 9 s (8 atoms, 432 k-points, spin-polarised, light settings) on 4 vCPUs, summing to 88 s.", "PBEsol relaxation, 2 runs (4 atoms): 4 s (9×9×9 k-mesh, 5 steps) and 10 s (16×16×16 k-mesh, 4 steps) on 4 vCPUs.", "PBEsol single point with band energies (4 atoms, 1,024 k-points, bands at 145 k-points): 4 s on 4 vCPUs (AMD EPYC).", "Together these used 7.1 vCPU-minutes."]}}